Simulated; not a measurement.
{"fragment": "SiClF3", "formula": "SiClF3", "face": "δ-Ni₂Si(100)", "about": "Part of a network of reactions for the thermal atomic layer deposition of Ni2Si on itself. The slab was cut from the crystal at rev-vdW-DF2's lattice (a = 5.016, b = 3.715, c = 7.040 Å), and is 6.9 Å thick, with its lowest 44% of atoms held and Ni outermost. In rev-vdW-DF2 it had the lowest surface energy, by only 1 to 3%, of 57 endings of 9 low-index faces that aren't polar, each in its smallest cell, at chemical potentials midway between those of the film's equilibria with its two neighbouring solids. In rev-vdW-DF2's tests of this slab with Cl, CO and an adatom, a finer k-mesh than the energies' moved an energy of adsorption by up to 0.007 eV (0.5%), a wider cell (where the site was the same) by 0.009 eV (0.7%), and more held layers by 0.07 eV (5.0%), where the percentages are of those energies' mean size. The film is taken to be this form of the crystal, though it may grow in another, or be amorphous.", "method": "Plane-wave PAW DFT. rev-vdW-DF2 made the structures and vibrations, from starts that learned potentials proposed, and r²SCAN+rVV10, optB88-vdW and RPBE are single points on those structures. optB88-vdW is close kin to rev-vdW-DF2, so their agreement shows little, and RPBE has no dispersion, so it binds large fragments too weakly. A star marks what is adsorbed. Each fragment is alone in its cell on a clean face, where a film that grows is crowded and rough. Energies are electronic, with no zero-point energy unless they say so. The slab is Ni48Si24, with its lowest 32 atoms held, in a cell of 1.05 nm² by 25 Å, with a dipole correction. Its k-mesh is 2×2 shifted for structures and 3×3 for energies, which are extrapolated from a Gaussian smearing of 0.2 eV. Each energy had a search for lower electronic states. rev-vdW-DF2's also tested for a magnet, and the other methods have spin only where it found one. Free molecules and solids were relaxed in rev-vdW-DF2 too, in cells and meshes of their own, and each method has one cutoff for them and the slab. Atoms count as bonded within 1.22 times the sum of their covalent radii plus 0.1 Å, and hollows of different stacking aren't told apart. Wavenumbers are with the slab held still, so by the reduced mass the stretch of a bond to one of its atoms is too low, by up to about half where that atom is much the lighter.", "search": "The learned potential PET-MAD relaxed 112 starts, which were made by bringing the free molecule down onto the face, so a form that lies behind a barrier isn't among them. It then tried 96 changes to the lowest. Another learned potential relaxed 144 more starts. DFT relaxed 5 of the proposed structures.", "known_errors": ["Against 9 binding energies of H, O and small molecules on Ru, Rh and Ir, derived from measurements, the mean absolute error was 0.33 eV (29% of the mean size) in rev-vdW-DF2, 0.49 (43%) in r²SCAN+rVV10, 0.33 (29%) in optB88-vdW and 0.29 (25%) in RPBE. In rev-vdW-DF2, all of them were too strong. RPBE's error is mostly that of NH₃ and two alkanes, which it binds too weakly or not at all. In rev-vdW-DF2, 7 differences between them of over 0.2 eV (0.61 on average) were 25% off, and 100% had the right sign. So rev-vdW-DF2 missed our pass mark (0.2 eV and 25%, with differences under 50% off and 85% right in sign). Trends between faces are barely tested. No measured case had a halogen, a precursor or a large ligand, or was on Mo or a compound.", "A random 75 early fragments were searched again, about three times as hard and from another seed. In rev-vdW-DF2 that found a state over 0.1 eV lower (3% of a mean formation energy) in 6 of them, by at most 0.8 eV. The larger ones among them had had about 50 to 65 starts on PET-MAD, where later ones have 112."], "adsorption_energy_eV": {"reaction": "SiClF3(g) → SiClF3*", "rev-vdW-DF2": -0.49, "r²SCAN+rVV10": -0.66, "optB88-vdW": -0.55, "RPBE": 0.12, "range": "0.78 eV, 171% of their mean size (0.17 eV without RPBE)", "signs": "differ, but only by RPBE's"}, "formation_energy_eV": {"reaction": "3 HF(g) + SiH4(g) + HCl(g) → SiClF3* + 4 H2(g)", "rev-vdW-DF2": -5.13, "r²SCAN+rVV10": -5.63, "optB88-vdW": -5.37, "RPBE": -4.04, "range": "1.59 eV, 32% of their mean size (0.50 eV without RPBE)", "signs": "agree"}, "desorption": {"about": "Whole, by detailed balance with an ideal gas, assuming that every collision sticks with no barrier, on 15 sites a nm². It may react sooner. The adsorbate's atoms vibrate harmonically on a rigid slab, with imaginary modes and those under 50 cm⁻¹ raised to that, which understates the entropy of what is loosely bound.", "°C": [200, 300, 400], "rev-vdW-DF2_zero_point_change_on_adsorbing_eV": 0.02, "free_energy_of_adsorption_at_10_Pa_eV": {"rev-vdW-DF2": [0.7, 0.94, 1.17], "r²SCAN+rVV10": [0.53, 0.77, 1.0], "optB88-vdW": [0.64, 0.88, 1.11]}, "log10_rate_constant_per_s": {"rev-vdW-DF2": [11.4, 12.1, 12.5], "r²SCAN+rVV10": [9.5, 10.6, 11.2], "optB88-vdW": [10.7, 11.5, 12.1], "range": [1.9, 1.5, 1.3]}, "unbound_at_this_structure_or_too_weakly_bound_for_a_rate_in": ["RPBE"]}, "in_rev-vdW-DF2": {"bonded": "Cl to 1 Ni", "bonds_to_the_slab_Å": {"Cl5–Ni(s)": [2.39]}, "own_bonds_Å": {"F1–Si2": 1.57, "Si2–F3": 1.58, "Si2–F4": 1.58, "Si2–Cl5": 2.04}, "bader_charge_e": -0.02, "bader_charges_e": {"F1": -0.84, "Si2": 3.21, "F3": -0.85, "F4": -0.83, "Cl5": -0.72}, "work_function_eV": {"clean": 4.95, "with_it": 4.55}, "d_band_centre_of_the_bonded_atoms_when_clean_eV": -1.34, "largest_move_of_a_slab_atom_Å": 0.06, "wavenumbers_cm-1": "19 27 39 51 55 107 202 213 307 320 323 531 818 957 975", "poses_and_their_eV_above_it_on_the_structures_mesh": [["Cl to 1 Ni", 0.0], ["Cl to 1 Ni", 0.02]], "structure_Å": "F1 0.00 0.00 2.47; Si2 1.01 1.04 3.08; F3 0.58 2.51 2.66; F4 0.98 0.94 4.65; Cl5 2.92 0.66 2.45; Ni(s) 2.86 0.69 0.06"}, "run_times": ["a search for a fragment's poses with the learned potential PET-MAD (77 atoms): 645 s on 16 vCPUs (Intel Xeon).", "relaxations with a learned potential, and not DFT (77 atoms): 19 s on one shared H100.", "rev-vdW-DF2 relaxation of a slab, 6 runs (72 to 77 atoms): 23 to 568 s each on 16 vCPUs (AMD EPYC, Intel Xeon).", "rev-vdW-DF2 single point on a slab, with a search for lower electronic states, 3 runs (72 to 77 atoms): 17 to 218 s each on 16 vCPUs (AMD EPYC).", "r²SCAN+rVV10 single point on a slab, with a search for lower electronic states, 2 runs (72 to 77 atoms): 100 to 134 s each on 16 vCPUs (AMD EPYC).", "optB88-vdW single point on a slab, with a search for lower electronic states, 2 runs (72 to 77 atoms): 37 to 45 s each on 16 vCPUs (AMD EPYC).", "RPBE single point on a slab, with a search for lower electronic states, 2 runs (72 to 77 atoms): 30 to 32 s each on 16 vCPUs (AMD EPYC).", "rev-vdW-DF2 force constants of an adsorbate by finite differences in the DFT code (77 atoms): 792 s on 16 vCPUs (Intel Xeon)."]}